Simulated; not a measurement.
{"material": "amorphous Ge₀.₉Zr₀.₁O₂ on 4H-SiC", "family": "amorphous insulators on GaN and silicon carbide", "design": {"channel": "4H-SiC", "host": "Ge", "guest": "Zr", "share": 0.1, "nitrogen": 0}, "what": "one cell of amorphous Ge₀.₉Zr₀.₁O₂", "formula": "Zr4Ge34O76", "method": "Quenched from the melt with the learned potential PET-MAD, which also gave the vibrations, and relaxed with its cell in r²SCAN (our DFT code). The gap with vibrations is from one snapshot, so its difference from the gap at rest is noisy. A gap is at Γ. It passes over one filled level for every 20 anions, and up to as many empty ones that are spread over fewer than ten atoms. The optical permittivity is from r²SCAN in VASP.", "check_against_measurements": {"summary": "Barriers for holes were compared with 18 photoemission values from three groups, mostly of simple oxides on GaN. A change of insulator within one group's values was 0.63 eV off, against 1.03 eV for predicting no change, but among the metal oxides alone it was hardly better than predicting no change. Barriers for electrons failed the same check (1.6 eV off, no better than no change), and oxynitrides, the interface's own dipole and the other properties are unchecked.", "properties": {"barrier for holes": {"bar": "missed, with an error in a change of 0.63 eV, where 0.5 was allowed and predicting no change gives 1.03", "least_change_taken_as_resolved": "0.65 eV"}}, "failed": {"barrier for electrons": "an error in a change of 1.63 eV, against a bar of 0.50 and 1.60 for predicting no change"}}, "known_limit": "Against 12 measured cases on GaN and SiC, ten of this method's conduction edges were within about 0.8 eV, as often high as low. MgO's was about 3 eV too low, and that of an oxide of Al and Ti 1.5 eV too high. So a change in the barrier for electrons between insulators was no better than predicting none.", "caveats": ["By our own rule, a cell is partly crystallised if its cations' strongest Bragg peak is over half a perfect crystal's. Glassy ones have 0.15 to 0.4 of it, and some lie between.", "The hybrid's gaps of these glasses can miss those of real films by about 2 eV either way. Silica's is 9.9 eV against a measured 8.9 (Afanas'ev and Stesmans, 2000), and MgO's barriers on GaN are 2.3 eV for holes and 0.1 for electrons, against a measured 1.2 and 2.8 (Supardan and colleagues, 2019)."], "quench_ps": 14.1, "partly_crystallised": false, "density_g_cm3": 3.403, "optical_permittivity_zz": 2.521, "gap_ev": {"r2scan": 3.868, "hse06": 5.027, "dielectric_dependent_pbe0": 7.317, "dielectric_dependent_pbe0_with_vibrations": 6.812}, "cations": {"Ge": {"anions_around": 4.059, "median_bond_angstrom": 1.75}, "Zr": {"anions_around": 5.0, "median_bond_angstrom": 2.002}}, "largest_force_left_ev_angstrom": 0.043, "structure_from_learned_potential": {"lattice_angstrom": [[12.531, 0.0, 0.0], [0.0, 12.531, 0.0], [0.0, 0.0, 12.531]], "sites_fractional": [["O", 0.5775, 0.641, 0.3904], ["O", 0.686, 0.6471, 0.7859], ["O", 0.7688, 0.1168, 0.8823], ["Ge", 0.7517, 0.1837, 0.5605], ["O", 0.6333, 0.3211, 0.9898], ["Zr", 0.9089, 0.1917, 0.8944], ["Ge", 0.2737, 0.5873, 0.9036], ["O", 0.101, 0.9984, 0.375], ["O", 0.18, 0.6826, 0.8652], ["O", 0.6609, 0.8347, 0.2058], ["O", 0.7224, 0.3206, 0.5645], ["O", 0.5485, 0.2453, 0.781], ["O", 0.2469, 0.4478, 0.5612], ["O", 0.0319, 0.8073, 0.4621], ["O", 0.8624, 0.2972, 0.9993], ["Ge", 0.6067, 0.7233, 0.7049], ["Ge", 0.9172, 0.8483, 0.5293], ["Zr", 0.5835, 0.9358, 0.1101], ["O", 0.4599, 0.7386, 0.7221], ["Ge", 0.5772, 0.5789, 0.2633], ["O", 0.6735, 0.9283, 0.9721], ["Ge", 0.3727, 0.9146, 0.5149], ["Ge", 0.3316, 0.9281, 0.9622], ["Ge", 0.9368, 0.4089, 0.7016], ["O", 0.4688, 0.6352, 0.1984], ["O", 0.361, 0.1653, 0.6441], ["O", 0.6369, 0.7337, 0.5694], ["O", 0.6962, 0.6152, 0.203], ["Ge", 0.7518, 0.7391, 0.238], ["O", 0.2378, 0.0357, 0.9657], ["O", 0.4719, 0.9409, 0.2297], ["O", 0.5832, 0.4414, 0.2827], ["Ge", 0.2475, 0.5698, 0.4959], ["O", 0.7689, 0.4152, 0.1542], ["O", 0.3564, 0.8999, 0.825], ["O", 0.4198, 0.3516, 0.9243], ["Ge", 0.1696, 0.3814, 0.6575], ["O", 0.2349, 0.8991, 0.5408], ["Ge", 0.3175, 0.3803, 0.0136], ["O", 0.4475, 0.9593, 0.6311], ["O", 0.976, 0.0598, 0.8037], ["Ge", 0.5504, 0.3424, 0.8793], ["O", 0.0672, 0.4624, 0.7066], ["O", 0.0952, 0.8976, 0.868], ["O", 0.6915, 0.2437, 0.2873], ["Ge", 0.7564, 0.3816, 0.0221], ["Ge", 0.8005, 0.031, 0.3822], ["Ge", 0.709, 0.3786, 0.2721], ["Ge", 0.7219, 0.5169, 0.8193], ["O", 0.6069, 0.8452, 0.7717], ["O", 0.9372, 0.2968, 0.7817], ["O", 0.2519, 0.8282, 0.0195], ["Ge", 0.4792, 0.9027, 0.7608], ["O", 0.2393, 0.6237, 0.1914], ["Ge", 0.1662, 0.6741, 0.2981], ["Ge", 0.1476, 0.8799, 0.4325], ["O", 0.5987, 0.4525, 0.8061], ["O", 0.8589, 0.7677, 0.1548], ["O", 0.0647, 0.1274, 0.1921], ["O", 0.3565, 0.5925, 0.4088], ["O", 0.3448, 0.5526, 0.7872], ["O", 0.4365, 0.7965, 0.4794], ["O", 0.7815, 0.9401, 0.76], ["O", 0.0368, 0.7395, 0.0239], ["Ge", 0.139, 0.7906, 0.9457], ["Ge", 0.2358, 0.1933, 0.6957], ["O", 0.4725, 0.5856, 0.5893], ["O", 0.8045, 0.4164, 0.3662], ["O", 0.2452, 0.3207, 0.762], ["O", 0.2176, 0.7971, 0.3423], ["O", 0.8352, 0.1368, 0.6624], ["Zr", 0.5103, 0.1353, 0.6802], ["O", 0.8869, 0.0139, 0.2754], ["Ge", 0.0251, 0.0135, 0.2574], ["O", 0.0606, 0.1327, 0.9625], ["Ge", 0.8863, 0.0142, 0.707], ["O", 0.1428, 0.5885, 0.4079], ["O", 0.8154, 0.9234, 0.4697], ["Zr", 0.1897, 0.133, 0.0952], ["O", 0.2874, 0.0735, 0.2033], ["O", 0.9666, 0.934, 0.6275], ["O", 0.4784, 0.158, 0.2932], ["O", 0.0385, 0.6877, 0.2473], ["O", 0.3682, 0.4453, 0.1274], ["Ge", 0.398, 0.0414, 0.2833], ["O", 0.8564, 0.7329, 0.5773], ["O", 0.2492, 0.2701, 0.057], ["Ge", 0.6962, 0.9979, 0.8583], ["O", 0.3647, 0.6325, 0.0006], ["Ge", 0.612, 0.1335, 0.2623], ["O", 0.7889, 0.7229, 0.3739], ["O", 0.191, 0.0797, 0.76], ["O", 0.6279, 0.0853, 0.1342], ["O", 0.6672, 0.0338, 0.3464], ["O", 0.827, 0.1514, 0.4478], ["Ge", 0.9955, 0.778, 0.1513], ["Ge", 0.7985, 0.4218, 0.5042], ["Ge", 0.7505, 0.6795, 0.5011], ["Ge", 0.1109, 0.0379, 0.8673], ["O", 0.224, 0.4673, 0.9533], ["Ge", 0.4648, 0.6614, 0.468], ["O", 0.2637, 0.6644, 0.6014], ["O", 0.6244, 0.1298, 0.5738], ["O", 0.9242, 0.4014, 0.5614], ["O", 0.0492, 0.9064, 0.1689], ["O", 0.7381, 0.5446, 0.5319], ["O", 0.8305, 0.4921, 0.7361], ["O", 0.5565, 0.0271, 0.799], ["Ge", 0.3584, 0.5844, 0.1329], ["O", 0.4542, 0.9455, 0.0129], ["O", 0.7658, 0.5025, 0.9502], ["Ge", 0.3752, 0.6324, 0.68], ["O", 0.3709, 0.0146, 0.42], ["O", 0.1423, 0.2517, 0.6043]]}, "structure_after_r2scan": {"lattice_angstrom": [[12.188, 0.214, 0.09], [0.214, 12.956, 0.431], [0.09, 0.431, 12.535]], "sites_fractional": [["O", 0.5782, 0.6471, 0.3879], ["O", 0.6479, 0.6216, 0.7928], ["O", 0.7554, 0.1221, 0.8682], ["Ge", 0.7644, 0.189, 0.5557], ["O", 0.6231, 0.3028, 0.9884], ["Zr", 0.8992, 0.1899, 0.8831], ["Ge", 0.2739, 0.5921, 0.9096], ["O", 0.1051, 0.9922, 0.3667], ["O", 0.1883, 0.6974, 0.8685], ["O", 0.6446, 0.8201, 0.2031], ["O", 0.7439, 0.3234, 0.5549], ["O", 0.5151, 0.229, 0.7965], ["O", 0.2579, 0.4562, 0.5752], ["O", 0.0311, 0.8096, 0.468], ["O", 0.8551, 0.2723, 0.0036], ["Ge", 0.5983, 0.7154, 0.7017], ["Ge", 0.918, 0.8446, 0.545], ["Zr", 0.5879, 0.9427, 0.1152], ["O", 0.4485, 0.748, 0.7149], ["Ge", 0.5895, 0.5746, 0.2741], ["O", 0.6801, 0.9323, 0.9756], ["Ge", 0.3757, 0.9174, 0.5121], ["Ge", 0.3383, 0.9344, 0.9643], ["Ge", 0.9331, 0.417, 0.6943], ["O", 0.4808, 0.6132, 0.1922], ["O", 0.3589, 0.1669, 0.6296], ["O", 0.6406, 0.7198, 0.5682], ["O", 0.7164, 0.6122, 0.2217], ["Ge", 0.7523, 0.7398, 0.2417], ["O", 0.238, 0.0391, 0.9638], ["O", 0.4736, 0.9508, 0.2341], ["O", 0.5975, 0.4423, 0.3095], ["Ge", 0.2465, 0.5756, 0.5044], ["O", 0.7474, 0.4096, 0.1416], ["O", 0.3644, 0.9038, 0.8303], ["O", 0.4159, 0.3765, 0.9282], ["Ge", 0.1729, 0.3856, 0.6648], ["O", 0.2363, 0.8929, 0.5396], ["Ge", 0.3076, 0.386, 0.0195], ["O", 0.4482, 0.9607, 0.6247], ["O", 0.973, 0.0565, 0.8081], ["Ge", 0.5391, 0.3294, 0.8771], ["O", 0.0657, 0.4615, 0.7159], ["O", 0.1043, 0.9053, 0.8709], ["O", 0.6881, 0.2402, 0.2868], ["Ge", 0.7472, 0.3603, 0.0172], ["Ge", 0.7975, 0.027, 0.3944], ["Ge", 0.7147, 0.3696, 0.2717], ["Ge", 0.711, 0.4986, 0.8062], ["O", 0.6117, 0.8321, 0.7614], ["O", 0.9159, 0.3045, 0.7743], ["O", 0.2643, 0.8316, 0.0238], ["Ge", 0.4839, 0.8992, 0.7534], ["O", 0.2436, 0.6263, 0.2], ["Ge", 0.1682, 0.677, 0.304], ["Ge", 0.1502, 0.875, 0.4318], ["O", 0.6066, 0.4144, 0.7841], ["O", 0.8552, 0.7819, 0.153], ["O", 0.0515, 0.1226, 0.1825], ["O", 0.3569, 0.606, 0.416], ["O", 0.3464, 0.5607, 0.7932], ["O", 0.4443, 0.8039, 0.4769], ["O", 0.7821, 0.9446, 0.7622], ["O", 0.0459, 0.7476, 0.031], ["Ge", 0.1504, 0.798, 0.9504], ["Ge", 0.2343, 0.1968, 0.6899], ["O", 0.4708, 0.5976, 0.5966], ["O", 0.8265, 0.3959, 0.3512], ["O", 0.2494, 0.3103, 0.764], ["O", 0.2203, 0.7932, 0.3447], ["O", 0.8534, 0.1346, 0.6543], ["Zr", 0.5079, 0.137, 0.6815], ["O", 0.8816, 0.9995, 0.2859], ["Ge", 0.0209, 0.0087, 0.2537], ["O", 0.0579, 0.1374, 0.9518], ["Ge", 0.8933, 0.0102, 0.7074], ["O", 0.1393, 0.5909, 0.4156], ["O", 0.8112, 0.9285, 0.4961], ["Zr", 0.1809, 0.1382, 0.0858], ["O", 0.2814, 0.0788, 0.1964], ["O", 0.973, 0.9196, 0.6418], ["O", 0.4733, 0.1605, 0.2822], ["O", 0.0362, 0.6987, 0.256], ["O", 0.353, 0.4392, 0.1366], ["Ge", 0.3933, 0.0489, 0.2794], ["O", 0.8614, 0.7251, 0.5836], ["O", 0.2393, 0.2747, 0.0527], ["Ge", 0.696, 0.0016, 0.8577], ["O", 0.366, 0.6257, 0.0062], ["Ge", 0.6131, 0.1328, 0.2627], ["O", 0.7914, 0.7436, 0.3769], ["O", 0.1895, 0.0832, 0.753], ["O", 0.6431, 0.0822, 0.1414], ["O", 0.6602, 0.036, 0.3602], ["O", 0.8309, 0.1461, 0.4417], ["Ge", 0.9959, 0.7872, 0.1529], ["Ge", 0.8177, 0.4223, 0.4853], ["Ge", 0.7618, 0.6779, 0.4997], ["Ge", 0.1135, 0.0408, 0.8667], ["O", 0.2133, 0.4781, 0.9582], ["Ge", 0.4666, 0.6711, 0.4697], ["O", 0.2498, 0.6677, 0.6038], ["O", 0.6311, 0.1484, 0.5815], ["O", 0.9417, 0.4137, 0.5537], ["O", 0.0476, 0.9108, 0.1644], ["O", 0.7547, 0.5445, 0.4958], ["O", 0.8222, 0.5029, 0.7165], ["O", 0.559, 0.0167, 0.7902], ["Ge", 0.3602, 0.574, 0.1396], ["O", 0.4577, 0.9647, 0.0166], ["O", 0.7624, 0.4739, 0.9339], ["Ge", 0.3662, 0.6434, 0.6827], ["O", 0.3637, 0.0194, 0.4165], ["O", 0.1386, 0.269, 0.6054]]}, "run_times": ["r²SCAN and HSE06 on the channel's crystal in our DFT code (8 atoms): 8 s on 16 vCPUs (Intel Xeon).", "melt, quench and vibrations of the glass with PET-MAD, 6 runs (114 atoms): 2,086 to 2,244 s each on 4 vCPUs (AMD EPYC).", "r²SCAN relaxation of the glass in our DFT code, 6 runs (114 atoms): 181 to 609 s each on 16 vCPUs (AMD EPYC, Intel Xeon).", "levels of the glass in our DFT code, once with HSE06 and twice with dielectric-dependent PBE0, 6 runs (114 atoms): 412 to 1,887 s each on 16 vCPUs (AMD EPYC, Intel Xeon).", "melt and quench of the insulator on the channel with PET-MAD, 10 runs (285 atoms): 617 to 4,055 s each on 16 vCPUs (AMD EPYC, Intel Xeon).", "r²SCAN relaxation of the stack in our DFT code, 10 runs (381 atoms): 232 to 608 s each on 16 vCPUs (Intel Xeon)."]}